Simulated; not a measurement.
{"formula": "Cs2KSn2Cl7", "space_group": "I4/mmm", "property": "spin–orbit splittings at the band edges", "method": {"name": "r²SCAN with spin–orbit coupling", "program": "dft", "known_error": "In our tests on 11 semiconductors with no atom heavier than tellurium, r²SCAN's split-off energies were typically 5% under the measured ones (in Carrier and Wei, arXiv:cond-mat/0403409), while its gaps are usually too narrow, and its spin splittings have had only one test against measurement (Sakano et al., arXiv:1205.3005)."}, "notes": ["The bands, and so the gap, were made self-consistent with spin–orbit coupling, with no atom moved.", "The crystal has an inversion, which with time reversal keeps every level twofold, so no band's spins are split.", "Coordinates of k are in the reciprocal axes of the conventional cell.", "The remaining notes are on the crystal's structure and ground state.", "The gap of a halide in r²SCAN+rVV10 is typically 25 to 35% too narrow, by our tests.", "With spin–orbit coupling a gap in r²SCAN+rVV10 is usually too narrow, so it needn't be nearer the real one than the gap without."], "structure": {"cell": {"a": 5.484, "c": 27.827}, "sites": [["Cs", "4e", 0, 0, 0.1792], ["K", "2a", 0, 0, 0], ["Sn", "4e", 0, 0, 0.4013], ["Cl", "2b", 0, 0, 0.5], ["Cl", "4e", 0, 0, 0.3006], ["Cl", "8g", 0, 0.5, 0.0906]], "relaxed_in": "r²SCAN+rVV10", "starting_structure": "a calculated one from the Alexandria database"}, "values": {"r²SCAN_gap_without_the_coupling_eV": 1.54, "r²SCAN_gap_with_the_coupling_eV": 1.32, "valence_top_at": "zone-boundary point k = (0.5, 0.5, 0)", "conduction_bottom_at": "zone-boundary point k = (0.5, 0.5, 0)", "valence_spin_splitting_meV": 0, "valence_spin_splitting_coefficient_α_eV_Å": 0, "conduction_spin_splitting_meV": 0, "conduction_spin_splitting_coefficient_α_eV_Å": 0}, "ground_state": {"method": "r²SCAN+rVV10", "program": "dft", "energy_above_hull_meV_per_atom": 73, "magnetic_order": "none"}, "notes_on_the_results": {"notes": ["Without the coupling, neither edge is a threefold level that lies clear of the other bands, so no split-off energy is given."]}, "run_times": {"this_property": ["r²SCAN single point, 2 runs (12 atoms): 9 s (25 k-points) and 15 s (100 k-points) on 4 vCPUs (Intel Xeon).", "r²SCAN single point with band energies, 6 runs (12 atoms, 25 k-points): from 7 s (bands at 7 k-points) to 18 s (bands at 29 k-points) on 4 vCPUs (Intel Xeon), summing to 73 s.", "r²SCAN+SOC single point with band energies (12 atoms, 25 k-points, with a search for the band edges over many further k-points): 9 s on 16 vCPUs (Intel Xeon).", "Together these used 8.9 vCPU-minutes."]}}